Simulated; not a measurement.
{"material": "amorphous Si₇₆N₂₄ at 2.615 g/cm³", "nominal_atomic_percent": {"N": 24.0, "Si": 76.0}, "how_its_cells_were_made": "Learned potentials (NEPs) cooled 6 melts of about 100 atoms (starting temperature 2800 to 3300 K) at 5 to 320 K/ps, at the stated density. Of several coolings of each, the amorphous one of lowest energy was annealed by the learned potential PET-MAD. The amorphous ones were 6 from NEP89. VASP, in r²SCAN+rVV10 without spin, then relaxed each glass's atoms at 0 K. Springs hindered gas molecules from forming while it was hot. The density is an input. So fast a quench leaves far more dangling bonds than a real film has, and the composition may really crystallise or unmix.", "cell": "Number 4 of 6. One cell's values scatter about the glass's.", "atoms_in_the_cell": {"N": 24, "Si": 76}, "structure": {"method": "A learned potential's quench, last relaxed in r²SCAN+rVV10 by our DFT code.", "cubic_cell_side_angstrom": 11.62, "positions_angstrom": {"N": [[3.58, 11.2, 9.36], [10.3, 9.71, 4.5], [11.52, 7.23, 4.84], [2.31, 6.68, 2.23], [3.1, 9.25, 1.6], [3.26, 8.57, 4.32], [1.13, 9.69, 5.7], [3.09, 11.21, 3.84], [4.03, 2.29, 9.19], [3.55, 10.52, 6.61], [2.36, 6.88, 6.23], [1.42, 1.53, 9.7], [10.44, 0.92, 8.89], [3.11, 8.56, 8.44], [3.16, 4.02, 2.2], [6.51, 3.28, 8.41], [0.4, 8.14, 7.96], [4.16, 5.94, 4.15], [5.23, 7.45, 6.16], [0.9, 9.04, 2.98], [10.25, 10.2, 7.24], [1.62, 4.96, 4.36], [5.78, 0.66, 7.73], [1.17, 10.84, 8.18]], "Si": [[7.49, 10.77, 0.47], [11.08, 0.1, 1.86], [5.76, 11.5, 4.67], [3.73, 10.71, 2.23], [10.85, 5.75, 10.2], [9.68, 7.85, 2.02], [8.55, 2.95, 4.87], [5.89, 5.64, 3.94], [0.54, 2.71, 10.66], [7.92, 6.16, 8.45], [5.45, 2.0, 1.13], [2.94, 2.07, 6.19], [5.53, 1.87, 3.52], [9.91, 6.73, 4.3], [11.48, 9.39, 1.62], [0.86, 8.61, 11.27], [7.1, 11.12, 7.78], [11.07, 7.94, 9.45], [2.07, 2.65, 2.49], [4.47, 7.08, 11.02], [4.72, 7.95, 8.93], [10.1, 2.56, 9.58], [1.96, 5.14, 8.61], [4.54, 4.09, 1.07], [8.78, 0.16, 2.08], [8.21, 2.96, 10.9], [4.39, 4.83, 10.49], [2.84, 10.26, 8.17], [7.89, 2.14, 2.77], [3.54, 3.54, 8.01], [8.12, 3.91, 1.35], [2.75, 10.03, 5.15], [9.31, 9.46, 5.92], [3.21, 1.35, 3.98], [0.21, 2.2, 1.23], [0.69, 3.49, 4.29], [6.37, 5.47, 1.72], [1.42, 4.86, 10.77], [9.45, 0.08, 7.74], [6.49, 9.47, 9.29], [3.77, 7.21, 5.28], [9.88, 1.26, 5.71], [5.58, 4.12, 7.16], [10.67, 6.05, 0.91], [8.64, 7.26, 6.21], [5.7, 6.44, 7.52], [10.13, 11.35, 3.96], [6.82, 9.56, 3.97], [0.98, 6.07, 5.53], [2.84, 5.37, 3.21], [6.14, 7.64, 0.86], [1.99, 7.36, 7.86], [0.28, 9.73, 7.23], [8.22, 8.47, 0.27], [6.3, 3.58, 5.02], [3.69, 0.66, 0.55], [0.52, 2.26, 6.44], [8.61, 8.11, 9.63], [2.43, 8.29, 2.81], [7.86, 11.18, 5.5], [4.63, 10.56, 10.65], [0.15, 4.57, 7.15], [6.75, 4.42, 9.78], [3.15, 8.9, 11.52], [4.53, 0.35, 6.57], [9.81, 4.59, 8.42], [6.64, 7.53, 5.09], [0.53, 0.81, 8.43], [10.16, 4.4, 4.14], [10.35, 3.99, 1.87], [0.18, 8.89, 4.5], [3.05, 1.12, 9.98], [6.79, 1.17, 11.02], [1.31, 6.52, 0.79], [5.71, 1.85, 8.98], [5.89, 9.81, 1.9]]}}, "density": {"method": "It's an input.", "g_per_cm3": 2.62}, "pressure": {"method": "The static pressure at that density, in r²SCAN+rVV10 by our DFT code.", "known_error": "It was within 1.5 GPa of VASP's in 19 films. It depends on the quench, and isn't a prediction of a deposited film's stress.", "gpa": 2.9}, "thermal_conductivity": {"method": "Calculated by the harmonic theory of Allen and Feldman, in r²SCAN+rVV10 without spin, by our plane-wave PAW DFT code. That relaxed the cell's atoms again at its volume, to 0.003 eV/Å, and found its force constants by perturbation theory, at 500 eV and the k-point (¼, ¼, ¼). They were interpolated to 4×4×4 wavevectors. The long-ranged forces of the Born charges are left out in this cell, where the filled and empty levels at that k-point, which may be a defect's, lie within 0.5 eV, and the levels there are smeared by 0.05 eV. A mode's diffusivity sums its couplings to the others by the heat flux, and we gave that sum's delta function a Gaussian's standard deviation of 1.3 meV, which is four spacings of the lower half of the modes. The modes have Bose–Einstein statistics, and the structure is frozen at every temperature. Anharmonicity, the long free paths of sound waves, any electrons' heat and a film's interfaces are left out.", "known_error": "It failed its check, and can read far too low. For 17 films of silicon nitride, silicon and carbon at room temperature, it gave a median 0.7 of the measured value, and 0.4 to 1.0 for eight in ten. It told them apart no better than one constant does. Hydrogenated silicon came out at a third of the measured value, and a bulk diamond-like carbon at under a tenth. Three carbon films read 0.8 to 1.5 at room temperature, and 0.4 to 0.9 at 100 K.", "cautions": ["Some of these results are doubtful; see the notes after them."], "at_300_k_w_per_m_k": 0.761, "along_x_y_and_z_at_300_k_w_per_m_k": [0.747, 0.821, 0.715], "by_temperature_w_per_m_k": {"100 K": 0.402, "150 K": 0.561, "200 K": 0.66, "250 K": 0.721, "300 K": 0.761, "400 K": 0.807, "500 K": 0.831, "600 K": 0.845}, "notes_on_the_results": {"cautions": ["In this cell, halving or doubling the Gaussian changes the value at 100 K by 11%."]}}, "run_times": ["r²SCAN+rVV10 relaxation, perturbation theory and Allen–Feldman sums in our DFT code (100 atoms): 460 s on 16 vCPUs (AMD EPYC)."]}